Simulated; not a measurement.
{"title": "CHF₃ breaking its C–F bond, on a free monolayer of MoS₂, with one top S in 16 missing", "sort": "an etchant's dissociation", "process": "chemical etching, by neutral molecules or atoms in a vacuum, with no ions, light or solvent", "equation": "the surface + CHF₃(g) → CHF₂ (on 1 S) + F (on 2 Mo)", "notation": "A star marks an atom that is bound to the rest of the solid, a dot a dangling bond, and (g) one molecule or atom in the gas.", "surface": "a free monolayer of MoS₂, with one top S in 16 missing.", "molecules": ["CHF₃, trifluoromethane"], "series": [{"series": "A molecule breaks one of its bonds on a bare surface (the surface: a free monolayer of MoS₂, with one top S in 16 missing)", "what_changes": "the etchant", "here": "CHF₃"}, {"series": "A molecule breaks one of its bonds on a bare surface (the etchant: CHF₃)", "what_changes": "the surface and its site", "here": "a free monolayer of MoS₂, with one top S in 16 missing"}], "method": {"slab": "The sheet has the bulk crystal's lattice, and one atom is held so that it can't drift. For this record DFT relaxed all but the 1 held atoms of the slab's 47 (Mo₁₆S₃₁), in a periodic cell of 12.69 by 12.69 Å at 120° (1.40 nm²) that is 20 Å high.", "dft": "Plane-wave PAW DFT, with a cutoff of 570 eV (around which the plane waves fade out), a 2×2 mesh of k-points shifted from Γ by 0.5 and 0.5 of a step, Gaussian smearing of 0.01 eV and a dipole correction. Each gas is one molecule in a box, at the same cutoff. Structures were converged on r²SCAN+rVV10's own forces, to 0.03 eV/Å unless a doubt says otherwise, by our optimiser, in which a learned potential only chooses the next point. Each energy is then a single point with a search for lower electronic states, magnetic ones included. The values in HSE06-D3(BJ), rev-vdW-DF2 and RPBE are such single points on r²SCAN+rVV10's structures, and not those methods' own minima or saddles. RPBE has no dispersion term, so can put a state that dispersion binds, as it does a large adsorbed molecule, far too high.", "search": "Paths were searched with the potential PET-MAD (PET-MAD-S 1.6, learned from r²SCAN without spin), with D3(BJ) added. From 8 choices of reacting atoms it relaxed 105 poses with the bonds half made, tried to climb from 16 of them to saddles, and drove the bonds from 10 other starts, and found 19 paths, repeats included. The choices were of these sorts: with only F drawn to Mo; with F drawn to Mo and C to S; with F drawn to Mo and C to Mo. 5 of the lowest paths were then tried in DFT. Each saddle has a negative curvature in DFT, and was followed down on both sides. A lower path, or another reaction altogether, may exist. Any barrier between the gas and the path's start wasn't searched for in DFT. Beside those counts, a second search from 40 new starts, with another learned potential, offered DFT two further paths. The path that is given came from it. The lowest product was sought from poses of the whole gas, and then by 436 relaxations in another learned potential, with the fragments set down at random sites or as in like cases' products. DFT relaxed 4 of the forms that those searches gave. The times that are listed leave out those searches' runs on the potentials.", "zero_point_terms": "They are harmonic, from the vibrations of 15 atoms at and around the reacting bonds, with all the others held.", "warnings": "The optimiser's points go through the program's interface for dynamics, which can warn of a trajectory's energy whenever the search jumps to an unrelated structure. A real change of electronic state at a given structure shows against its single point, and is then listed as a doubt."}, "known_errors": ["This sort of step hasn't been checked against measurements. Where 17 saddles from the same search were set against experiments, mostly for small molecules on silicon and metals, r²SCAN+rVV10's energy from the gas was off by 0.38 eV on average (70% of their mean size), and too low in 16.", "In a random 44 steps with a whole barrier, a harder search from another seed moved that by a mean 0.04 eV (3%), and lowered no highest saddle by over 0.05 eV, but in two it found only a barrier 0.3 or 0.5 eV (5 or 48%) higher. Of eight with a partial or stray path, it lowered one by 1.05 eV (75% of those barriers' mean). Of 11 with no barrier, it gave a saddle in one. ", "Energies are electronic ones, extrapolated to no smearing, with no zero-point, thermal or entropy terms and no spin–orbit coupling. They hold for this slab and coverage, and the slab's size wasn't varied for this case.", "The usual search tries only some starts, at nearby pairs of sites, so for a dissociation it can miss a much easier route, such as an attack from another side or by a farther atom."], "reacting_bonds": {"mechanism_searched": "One C–F bond parts. The halves were drawn towards open atoms of the surface, but are free to end anywhere, or to part further.", "site_and_mechanism": "with F drawn to Mo and C to Mo", "bonds_to_break": ["F50–C48"], "pairs_that_the_search_drew_together": ["Mo20–F50", "Mo31–C48"]}, "outcome": "Two saddles were found on the path. The lowest product found with no other bond of the gas parted is another form of CHF₂ (on 1 S) + F (on 2 Mo).", "values": [{"quantity": "barrier", "definition": "The energy of saddle 1 less that of the path's start. It's the path's largest rise from a minimum to a later saddle.", "eV": {"r²SCAN+rVV10": 1.54, "HSE06-D3(BJ)": 1.89, "rev-vdW-DF2": 1.47, "RPBE": 2.0}, "agreement": "The slab's 3 methods with dispersion span 0.42 eV, or 27% of r²SCAN+rVV10's value.", "zero_point_term_to_add_eV": {"r²SCAN+rVV10": -0.08}}, {"quantity": "saddle's energy from the gas", "definition": "The energy of saddle 1 less that of the reactants apart. It's negative where the saddle lies below the gas's level.", "eV": {"r²SCAN+rVV10": 1.3, "HSE06-D3(BJ)": 1.66, "rev-vdW-DF2": 1.28, "RPBE": 2.12}, "agreement": "The slab's 3 methods with dispersion agree on the sign, and span 0.38 eV, or 29% of r²SCAN+rVV10's value. RPBE, without dispersion, has the same sign as r²SCAN+rVV10.", "zero_point_term_to_add_eV": {"r²SCAN+rVV10": -0.07}}, {"quantity": "reverse barrier", "definition": "The energy of saddle 1 less that of intermediate 2. It's the largest such rise on the way back from the path's end.", "eV": {"r²SCAN+rVV10": 0.57, "HSE06-D3(BJ)": 0.72, "rev-vdW-DF2": 0.23, "RPBE": 0.43}, "agreement": "The slab's 3 methods with dispersion span 0.49 eV, or 86% of r²SCAN+rVV10's value.", "zero_point_term_to_add_eV": {"r²SCAN+rVV10": 0.01}}, {"quantity": "largest rise", "definition": "Each method's own largest rise from one state to a later one, between the reactants and the products, among the states that it calculated. In r²SCAN+rVV10 it's from the path's start to saddle 1.", "eV": {"r²SCAN+rVV10": 1.54, "HSE06-D3(BJ)": 1.89, "rev-vdW-DF2": 1.47, "RPBE": 2.12}, "agreement": "The slab's 3 methods with dispersion span 0.42 eV, or 27% of r²SCAN+rVV10's value.", "zero_point_term_to_add_eV": {"r²SCAN+rVV10": -0.08}}, {"quantity": "adsorption energy", "definition": "The energy of the path's start less that of the reactants apart. It's negative where the gas binds, before it reacts. Only places near the reacting sites were searched.", "eV": {"r²SCAN+rVV10": -0.23, "HSE06-D3(BJ)": -0.23, "rev-vdW-DF2": -0.19, "RPBE": 0.12}, "agreement": "The slab's 3 methods with dispersion agree on the sign, and span 0.04 eV, or 17% of r²SCAN+rVV10's value. RPBE, without dispersion, has the opposite sign to r²SCAN+rVV10.", "zero_point_term_to_add_eV": {"r²SCAN+rVV10": 0.01}}, {"quantity": "reaction energy", "definition": "The energy of the path's end less that of the reactants apart. It's negative where the step releases energy. The product is the minimum in which this path ends, and may not be the lowest.", "eV": {"r²SCAN+rVV10": 0.91, "HSE06-D3(BJ)": 1.07, "rev-vdW-DF2": 1.18, "RPBE": 2.02}, "agreement": "The slab's 3 methods with dispersion agree on the sign, and span 0.27 eV, or 30% of r²SCAN+rVV10's value. RPBE, without dispersion, has the same sign as r²SCAN+rVV10.", "zero_point_term_to_add_eV": {"r²SCAN+rVV10": -0.02}}, {"quantity": "reaction energy to the lowest product found", "definition": "The energy of the same bond's splitting, to the lowest product of a separate search over sites and conformers, which a learned potential proposed and DFT relaxed. No path to that product was calculated. This case's series take this value. In it C48 is bonded to H49, F52, F51 and S45; F50 is bonded to Mo31 and Mo20.", "eV": {"r²SCAN+rVV10": 0.71, "HSE06-D3(BJ)": 0.83, "rev-vdW-DF2": 0.82, "RPBE": 1.72}, "agreement": "The slab's 3 methods with dispersion agree on the sign, and span 0.12 eV, or 17% of r²SCAN+rVV10's value. RPBE, without dispersion, has the same sign as r²SCAN+rVV10."}], "rate_constants": {"about": "log₁₀ of rates in s⁻¹ over one saddle at one site, by harmonic transition-state theory. Each takes its method's energies, and r²SCAN+rVV10's quantum vibrations of the atoms that the zero-point terms cover, with those under 50 cm⁻¹ raised to that. The spread is that of the methods with dispersion. It isn't the whole error, since tunnelling, other paths, anharmonic motion and the other atoms' entropy are left out. None is given where a barrier is too low for the theory, or from a molecule that the method binds by under 3kT. They haven't been checked against measurements, and aren't rates of growth or etching.", "tables": [{"of": "From the gas over saddle 1. It's for a free site and an ideal gas at 1 Torr, and holds while adsorbed molecules mostly desorb again. None is given where they would mostly fill the site.", "rates": [{"celsius": 25, "log10_per_second": {"r²SCAN+rVV10": -19.4, "HSE06-D3(BJ)": -25.5, "rev-vdW-DF2": -19.0, "RPBE": -33.3}, "spread_in_decades": 6.5}, {"celsius": 250, "log10_per_second": {"r²SCAN+rVV10": -9.9, "HSE06-D3(BJ)": -13.4, "rev-vdW-DF2": -9.7, "RPBE": -17.8}, "spread_in_decades": 3.7}, {"celsius": 600, "log10_per_second": {"r²SCAN+rVV10": -4.6, "HSE06-D3(BJ)": -6.7, "rev-vdW-DF2": -4.5, "RPBE": -9.3}, "spread_in_decades": 2.2}]}, {"of": "From the path's start over saddle 1. The molecule can desorb instead, so this doesn't rank gases by how readily they react.", "rates": [{"celsius": 25, "log10_per_second": {"r²SCAN+rVV10": -12.8, "HSE06-D3(BJ)": -18.7, "rev-vdW-DF2": -11.7, "RPBE": null}, "spread_in_decades": 7.0}, {"celsius": 250, "log10_per_second": {"r²SCAN+rVV10": -2.0, "HSE06-D3(BJ)": -5.4, "rev-vdW-DF2": -1.4, "RPBE": null}, "spread_in_decades": 4.0}]}, {"of": "Backwards from intermediate 2 over saddle 1.", "rates": [{"celsius": 25, "log10_per_second": {"r²SCAN+rVV10": 2.3, "HSE06-D3(BJ)": -0.3, "rev-vdW-DF2": 8.0, "RPBE": 4.6}, "spread_in_decades": 8.3}, {"celsius": 250, "log10_per_second": {"r²SCAN+rVV10": 6.5, "HSE06-D3(BJ)": 5.0, "rev-vdW-DF2": 9.7, "RPBE": 7.8}, "spread_in_decades": 4.7}, {"celsius": 600, "log10_per_second": {"r²SCAN+rVV10": 8.7, "HSE06-D3(BJ)": 7.8, "rev-vdW-DF2": 10.6, "RPBE": 9.5}, "spread_in_decades": 2.8}]}]}, "notes": ["Where two minima follow each other on the path, the saddle between them wasn't located. They can differ in conformation or in bonding.", "In rev-vdW-DF2 the atoms' moments differ much from r²SCAN+rVV10's in saddle 1.", "In RPBE the atoms' moments differ much from r²SCAN+rVV10's in saddle 1."], "states": {"about": "All of these are r²SCAN+rVV10's, unless a key names another method. An atom's number is its place in the cell, and a bonded neighbour is any atom within about 1.3 times the sum of the covalent radii, which at a saddle can be a mere contact. Energies count from the surface before the step, with any arriving gas far away. An imaginary wavenumber is from DFT's curvature along a direction that the optimiser's model gave, so its size is a lower limit. Stiff vibrations are the harmonic ones above 1300 cm⁻¹, of the atoms around the reacting bonds alone. Atoms' moments are Hirshfeld's. A slab's gap and edges are those of the whole thin slab at its k-points, surface states and underside included, so they aren't the material's own. Those points omit Γ, so they can overstate even the slab's gap, and serve only to compare states. Where a molecule has no bound empty level, its LUMO is a state of its box. The dipole is the whole cell's, and is positive where its positive end is on top.", "in_order": [{"state": "the surface before the step", "is": "a minimum", "bonded_neighbours_Å": {"Mo20": "S16 2.37, S1 2.39, S4 2.39, S33 2.39, S36 2.39", "Mo31": "S16 2.37, S15 2.39, S11 2.39, S47 2.39, S43 2.39"}, "bader_charges_e": {"Mo20": 1.16, "Mo31": 1.16}, "gap_eV": {"r²SCAN+rVV10": 1.22, "HSE06-D3(BJ)": 1.68}, "band_edges_from_the_vacuum_eV": {"r²SCAN+rVV10": {"highest_filled": -6.06, "lowest_empty": -4.84}, "HSE06-D3(BJ)": {"highest_filled": -6.29, "lowest_empty": -4.61}}, "dipole_e_Å": 0.0}, {"state": "the arriving gas", "is": "a molecule of CHF₃", "lengths_Å": {"F50–C48": 1.34}, "stiff_vibrations_per_cm": [1378, 1383, 3103], "bonded_neighbours_Å": {"C48": "H49 1.09, F51 1.34, F50 1.34, F52 1.34", "F50": "C48 1.34"}, "bader_charges_e": {"C48": 1.93, "F50": -0.67}, "homo_lumo_gap_eV": {"r²SCAN+rVV10": 9.86, "HSE06-D3(BJ)": 10.66}}, {"state": "the path's start", "is": "a minimum", "energy_eV": -0.23, "lengths_Å": {"F50–C48": 1.34, "Mo20–F50": 3.94, "Mo31–C48": 5.2}, "stiff_vibrations_per_cm": [1374, 1376, 3103], "bonded_neighbours_Å": {"Mo20": "S16 2.37, S4 2.39, S1 2.39, S36 2.40, S33 2.40", "Mo31": "S16 2.37, S11 2.39, S15 2.39, S43 2.39, S47 2.39", "C48": "H49 1.09, F51 1.34, F52 1.34, F50 1.34", "F50": "C48 1.34"}, "bader_charges_e": {"Mo20": 1.17, "Mo31": 1.17, "C48": 1.92, "F50": -0.69, "sum over the atoms from the gas": -0.03}, "gap_eV": {"r²SCAN+rVV10": 1.21, "HSE06-D3(BJ)": 1.67}, "dipole_e_Å": -0.06}, {"state": "saddle 1", "is": "a saddle", "energy_eV": 1.3, "lengths_Å": {"F50–C48": 1.91, "Mo20–F50": 2.31, "Mo31–C48": 4.1}, "imaginary_wavenumber_per_cm": 477, "stiff_vibrations_per_cm": [1376, 3177], "bonded_neighbours_Å": {"Mo20": "F50 2.31, S16 2.39, S4 2.39, S1 2.40, S33 2.40, S36 2.40", "Mo31": "S16 2.38, S11 2.39, S15 2.39, S43 2.39, S47 2.40, F50 2.42", "C48": "H49 1.08, F52 1.30, F51 1.30", "F50": "Mo20 2.31, Mo31 2.42"}, "bader_charges_e": {"Mo20": 1.32, "Mo31": 1.3, "C48": 1.55, "F50": -0.68, "sum over the atoms from the gas": -0.31}, "moments_muB": {"cell": 0.0, "Mo32": 0.52, "C48": -0.24, "Mo31": -0.16}, "gap_eV": {"r²SCAN+rVV10": 0.78, "HSE06-D3(BJ)": 1.2}, "dipole_e_Å": 0.34}, {"state": "intermediate 1", "is": "a minimum", "energy_eV": 0.76, "lengths_Å": {"F50–C48": 2.86, "Mo20–F50": 2.14, "Mo31–C48": 4.53}, "other_bonds_since_the_reactants": "Mo31–F50 formed"}, {"state": "intermediate 2", "is": "a minimum", "energy_eV": 0.74, "lengths_Å": {"F50–C48": 2.89, "Mo20–F50": 2.14, "Mo31–C48": 4.22}, "stiff_vibrations_per_cm": [1320, 3107], "bonded_neighbours_Å": {"Mo20": "F50 2.14, S4 2.38, S36 2.39, S1 2.39, S33 2.40, S16 2.40", "Mo31": "F50 2.14, S15 2.38, S47 2.39, S11 2.39, S43 2.40, S16 2.40", "C48": "H49 1.09, F52 1.33, F51 1.33", "F50": "Mo20 2.14, Mo31 2.14"}, "bader_charges_e": {"Mo20": 1.4, "Mo31": 1.4, "C48": 1.27, "F50": -0.72, "sum over the atoms from the gas": -0.7}, "moments_muB": {"cell": 0.0, "Mo32": 0.71, "C48": -0.62, "F52": -0.12, "F51": -0.11}, "gap_eV": {"r²SCAN+rVV10": 0.81, "HSE06-D3(BJ)": 1.48}, "dipole_e_Å": -0.03, "other_bonds_since_the_reactants": "Mo31–F50 formed"}, {"state": "saddle 2", "is": "a saddle", "energy_eV": 0.94, "lengths_Å": {"F50–C48": 3.01, "Mo20–F50": 2.15, "Mo31–C48": 3.72}, "imaginary_wavenumber_per_cm": 171, "stiff_vibrations_per_cm": [1330, 3117], "bonded_neighbours_Å": {"Mo20": "F50 2.15, S4 2.38, S36 2.39, S1 2.39, S33 2.39, S16 2.40", "Mo31": "F50 2.14, S15 2.39, S47 2.39, S11 2.39, S16 2.40, S43 2.41", "C48": "H49 1.09, F52 1.33, F51 1.33, S43 2.18", "F50": "Mo31 2.14, Mo20 2.15"}, "bader_charges_e": {"Mo20": 1.4, "Mo31": 1.38, "C48": 1.28, "F50": -0.73, "sum over the atoms from the gas": -0.66}, "moments_muB": {"cell": 0.0, "Mo32": 0.72, "Mo26": -0.35, "C48": -0.29}, "gap_eV": {"r²SCAN+rVV10": 0.75, "HSE06-D3(BJ)": 1.24}, "dipole_e_Å": 0.04, "other_bonds_since_the_reactants": "S43–C48 formed"}, {"state": "the path's end", "is": "a minimum", "energy_eV": 0.91, "lengths_Å": {"F50–C48": 2.96, "Mo20–F50": 2.14, "Mo31–C48": 3.59}, "stiff_vibrations_per_cm": [1336, 3114], "bonded_neighbours_Å": {"Mo20": "F50 2.14, S4 2.39, S33 2.39, S36 2.39, S1 2.39, S16 2.40", "Mo31": "F50 2.14, S15 2.39, S47 2.39, S11 2.40, S16 2.40, S43 2.43", "C48": "H49 1.09, F52 1.34, F51 1.34, S43 1.97", "F50": "Mo31 2.14, Mo20 2.14"}, "bader_charges_e": {"Mo20": 1.4, "Mo31": 1.36, "C48": 1.26, "F50": -0.73, "sum over the atoms from the gas": -0.68}, "moments_muB": {"cell": 0.0, "Mo32": 0.72, "Mo26": -0.52, "C48": -0.14}, "gap_eV": {"r²SCAN+rVV10": 0.69, "HSE06-D3(BJ)": 1.25}, "dipole_e_Å": 0.03, "other_bonds_since_the_reactants": "Mo31–F50 and S43–C48 formed"}]}, "structures": {"about": "Positions in Å of the reacting groups and the atoms that hold them, with the vacuum along +z. The minima and saddles are r²SCAN+rVV10's. The slab is periodic in its plane, so two bonded atoms may be printed a cell apart.", "the path's start": "S1 -4.76 11.91 6.05; S4 -3.20 9.20 6.05; S11 -7.93 6.42 6.05; S15 -4.80 6.42 6.05; S16 -6.36 9.18 6.00; Mo20 -4.83 10.06 7.57; Mo31 -6.36 7.40 7.57; S33 -4.82 11.85 9.16; S36 -3.28 9.17 9.16; S43 -7.91 6.51 9.16; S47 -4.82 6.51 9.16; C48 -6.64 10.02 12.05; H49 -6.28 11.01 11.78; F50 -6.31 9.13 11.09; F51 -6.10 9.60 13.20; F52 -7.97 10.01 12.18", "saddle 1": "S1 -4.76 11.91 6.05; S4 -3.22 9.23 6.05; S11 -7.92 6.45 6.03; S15 -4.81 6.46 6.03; S16 -6.36 9.20 6.02; Mo20 -4.82 10.09 7.61; Mo31 -6.37 7.40 7.58; S33 -4.80 11.94 9.14; S36 -3.20 9.19 9.15; S43 -7.94 6.50 9.14; S47 -4.79 6.47 9.13; C48 -6.02 9.37 11.15; H49 -5.53 10.34 11.19; F50 -6.12 9.13 9.26; F51 -5.35 8.35 11.59; F52 -7.27 9.32 11.48", "saddle 2": "S1 -4.76 11.91 6.05; S4 -3.20 9.21 6.04; S11 -7.92 6.45 6.08; S15 -4.81 6.44 6.06; S16 -6.38 9.19 6.05; Mo20 -4.78 10.08 7.60; Mo31 -6.34 7.38 7.63; S33 -4.80 11.91 9.16; S36 -3.20 9.19 9.16; S43 -7.92 6.53 9.24; S47 -4.76 6.45 9.17; C48 -7.67 7.66 11.10; H49 -7.42 8.70 10.90; F50 -6.11 9.06 8.94; F51 -6.70 7.00 11.72; F52 -8.82 7.49 11.74", "the path's end": "S1 -4.76 11.91 6.05; S4 -3.20 9.21 6.05; S11 -7.91 6.46 6.11; S15 -4.81 6.45 6.07; S16 -6.37 9.19 6.06; Mo20 -4.78 10.09 7.61; Mo31 -6.33 7.39 7.65; S33 -4.80 11.91 9.16; S36 -3.19 9.20 9.16; S43 -7.92 6.58 9.31; S47 -4.75 6.44 9.18; C48 -7.70 7.62 10.97; H49 -7.48 8.66 10.78; F50 -6.10 9.07 8.96; F51 -6.71 7.02 11.63; F52 -8.84 7.46 11.65"}, "run_times": ["search for the step's paths with the learned potential PET-MAD and D3(BJ) (52 atoms): 875 s on 16 vCPUs (AMD EPYC).", "starts for a second search with the learned potential PET-MAD and D3(BJ) (52 atoms): 63 s on 8 vCPUs (Intel Xeon).", "searches for saddles and their ends with a learned potential, and not DFT (52 atoms): 89 s on one shared H100.", "single points on a second search's paths with the learned potential PET-MAD and D3(BJ) (52 atoms): 41 s on 4 vCPUs (AMD EPYC).", "r²SCAN+rVV10 relaxation, with the learned potential PET-MAD choosing the steps, 10 runs (47 to 52 atoms): 35 to 791 s each on 16 vCPUs (AMD EPYC, AMD EPYC 9755, Intel Xeon 6975P-C, Intel Xeon Platinum 8488C).", "r²SCAN+rVV10 single point, with a search for lower electronic states, 21 runs (47 to 52 atoms): 172 to 588 s each on 16 vCPUs (AMD EPYC, AMD EPYC 9755, Intel Xeon, Intel Xeon 6975P-C).", "r²SCAN+rVV10 relaxation of a molecule in the DFT code, with the learned potential PET-MAD choosing the steps (5 atoms): 20 s on 8 vCPUs (AMD EPYC).", "r²SCAN+rVV10 single point of a molecule in the DFT code, with a search for lower electronic states (5 atoms): 22 s on 8 vCPUs (AMD EPYC).", "r²SCAN+rVV10 search for saddles and their ends in the DFT code, with the learned potential PET-MAD choosing the steps, 4 runs (52 atoms): 1,838 to 5,732 s each on 16 vCPUs (AMD EPYC).", "rev-vdW-DF2 single point, with a search for lower electronic states, 3 runs (47 to 52 atoms): 64 to 232 s each on 16 vCPUs (AMD EPYC, Intel Xeon 6975P-C).", "RPBE single point, with a search for lower electronic states, 3 runs (47 to 52 atoms): 97 to 226 s each on 16 vCPUs (AMD EPYC, Intel Xeon 6975P-C).", "HSE06-D3(BJ) single point, with a search for lower electronic states, 2 runs (47 to 52 atoms): 23 to 36 s each on one H100.", "rev-vdW-DF2 single point of a molecule in the DFT code, with a search for lower electronic states (5 atoms): 11 s on 8 vCPUs (AMD EPYC).", "RPBE single point of a molecule in the DFT code, with a search for lower electronic states (5 atoms): 7 s on 8 vCPUs (AMD EPYC).", "HSE06-D3(BJ) single point of a molecule in the DFT code, with a search for lower electronic states (5 atoms): 18 s on 8 vCPUs (AMD EPYC).", "rev-vdW-DF2 single points on 4 structures in the DFT code, with a search for lower electronic states (52 atoms): 421 s on 16 vCPUs (AMD EPYC).", "RPBE single points on 4 structures in the DFT code, with a search for lower electronic states (52 atoms): 616 s on 16 vCPUs (AMD EPYC).", "HSE06-D3(BJ) single points on 4 structures in the DFT code, with a search for lower electronic states (52 atoms): 100 s on one H200.", "r²SCAN+rVV10 force constants by finite differences in the DFT code, 6 runs (47 to 52 atoms): 513 to 3,829 s each on 16 vCPUs (AMD EPYC, Intel Xeon).", "r²SCAN+rVV10 force constants by finite differences in the DFT code (5 atoms): 59 s on 8 vCPUs (AMD EPYC).", "HSE06-D3(BJ) single point, with a search for lower electronic states (52 atoms): 22 s on one H200."]}